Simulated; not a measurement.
{"formula": "C11H8O3", "space_group": "C2/c", "property": "spin–orbit splittings at the band edges", "method": {"name": "r²SCAN with spin–orbit coupling", "program": "dft", "known_error": "In our tests on 11 semiconductors with no atom heavier than tellurium, r²SCAN's split-off energies were typically 5% under the measured ones (in Carrier and Wei, arXiv:cond-mat/0403409), while its gaps are usually too narrow, and its spin splittings have had only one test against measurement (Sakano et al., arXiv:1205.3005)."}, "notes": ["The bands, and so the gap, were made self-consistent with spin–orbit coupling, with no atom moved.", "The crystal has an inversion, which with time reversal keeps every level twofold, so no band's spins are split.", "Coordinates of k are in the reciprocal axes of the conventional cell.", "The remaining notes are on the crystal's structure and ground state.", "In a crystal of molecules, the gap in r²SCAN+rVV10 was typically 35 to 45% narrower than by G₀W₀ in our tests."], "structure": {"cell": {"a": 7.846, "b": 14.315, "c": 7.523, "beta": 91.87}, "sites": [["C", "4e", 0, 0.175, 0.25], ["C", "8f", 0.0001, 0.3478, 0.5055], ["C", "8f", 0.0685, 0.3266, 0.3265], ["C", "8f", 0.1494, 0.3906, 0.9763], ["C", "8f", 0.224, 0.3842, 0.2933], ["C", "8f", 0.259, 0.4137, 0.13], ["H", "8f", 0.0841, 0.3298, 0.6174], ["H", "8f", 0.1279, 0.0447, 0.8903], ["H", "8f", 0.1924, 0.41, 0.8461], ["H", "8f", 0.1931, 0.101, 0.592], ["O", "4e", 0, 0.0907, 0.25], ["O", "8f", 0.1219, 0.2269, 0.329]], "relaxed_in": "r²SCAN+rVV10", "starting_structure": "a measured one from the Crystallography Open Database"}, "values": {"r²SCAN_gap_without_the_coupling_eV": 2.17, "r²SCAN_gap_with_the_coupling_eV": 2.17, "valence_top_at": "near k = (0.42, 0, 0.08)", "conduction_bottom_at": "Γ", "valence_spin_splitting_meV": 0, "valence_spin_splitting_coefficient_α_eV_Å": 0, "conduction_spin_splitting_meV": 0, "conduction_spin_splitting_coefficient_α_eV_Å": 0}, "ground_state": {"method": "r²SCAN+rVV10", "program": "dft", "energy_above_hull_meV_per_atom": 318, "magnetic_order": "none"}, "notes_on_the_results": {"notes": ["Without the coupling, neither edge is a threefold level that lies clear of the other bands, so no split-off energy is given.", "The remaining notes are on the crystal's structure and ground state.", "Its volume ends 6% smaller than in the measured structure from which it began. The calculation leaves out thermal and zero-point expansion."]}, "run_times": {"this_property": ["r²SCAN single point (44 atoms, 3×3×3 k-mesh): 11 s on 4 vCPUs (AMD EPYC).", "r²SCAN single point (44 atoms, 90 k-points): 8 s on 16 vCPUs (AMD EPYC).", "r²SCAN single point with band energies, 3 runs (44 atoms, 3×3×3 k-mesh): from 6 s (bands at 15 k-points) to 10 s (bands at 45 k-points) on 16 vCPUs, summing to 23 s.", "r²SCAN+SOC single point with band energies (44 atoms, 3×3×3 k-mesh, with a search for the band edges over many further k-points): 19 s on 16 vCPUs (AMD EPYC).", "Together these used 14 vCPU-minutes."]}}